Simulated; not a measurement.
{"formula": "HfMn2Pd9", "space_group": "P4/mmm", "property": "relaxed structure and formation energy", "method": {"name": "r²SCAN", "program": "dft", "known_error": "On magnetic metals in our tests, it missed measured formation enthalpies by 0.08 eV per atom and volumes by 2% on average. Its competing phases and elements may have used any of our builds. Put on one zero, their energies agreed within 0.13 meV per atom in nine of ten, but about one magnetic run in fifty ended in another state."}, "notes": ["A learned potential took the relaxation's first steps, and DFT finished it. No distortion of lower symmetry was looked for, except any that an order of spins or orbitals brings, so the crystal may be unstable against one.", "The values with spin–orbit coupling rest on a further run, with no atom moved and the spins started along c. All the others leave it out.", "The hull is built from a list of measured and predicted phases of these elements, in the same method. Most of those were relaxed by a learned potential and then loosely by DFT, which in a few left the potential's cell as it was.", "In our tests the cohesive energies of 22 transition metals missed by 0.4 eV per atom on average, and a compound carries its elements' errors in proportion.", "The states at the Fermi level are averaged over about 0.1 eV.", "A label such as Pd1 counts that element's sites, in the structure's order.", "The formation energy is relative to hcp Hf, antiferromagnetic δ-Mn (lower in r²SCAN than its usual form) and fcc Pd (ferromagnetic in r²SCAN, unlike the real metal; the moments lower that metal by about 10 meV per Pd atom).", "Our list of phases has no other structure of this formula, so none was compared.", "r²SCAN can give a metal moments that are too large, or that the real one lacks, and can choose the wrong order."], "structure": {"cell": {"a": 3.944, "c": 11.717}, "sites": [["Hf", "1a", 0, 0, 0], ["Mn", "2g", 0, 0, 0.3381], ["Pd", "1c", 0.5, 0.5, 0], ["Pd", "2e", 0, 0.5, 0.5], ["Pd", "2h", 0.5, 0.5, 0.334], ["Pd", "4i", 0, 0.5, 0.1687]], "relaxed_in": "r²SCAN", "before_relaxation": {"source": "a calculated one from the Alexandria database", "space_group": "P4/mmm", "cell": {"a": 3.96, "c": 11.81}, "sites": [["Hf", "1a", 0, 0, 0], ["Mn", "2g", 0, 0, 0.3386], ["Pd", "1c", 0.5, 0.5, 0], ["Pd", "2e", 0, 0.5, 0.5], ["Pd", "2h", 0.5, 0.5, 0.3346], ["Pd", "4i", 0, 0.5, 0.1695]]}}, "values": {"formation_energy_eV_per_atom": -0.54, "energy_above_hull_meV_per_atom": 7, "cohesive_energy_eV_per_atom": 4.68, "band_gap_eV": 0.0, "states_at_fermi_level_per_eV_per_atom": 0.59, "unenhanced_sommerfeld_coefficient_mJ_per_K2_per_mol_of_atoms": 1.38, "density_g_per_cm3": 11.36, "volume_Å3_per_atom": 15.18, "magnetic_order": "antiferromagnetic", "kind_of_order_is_decided_in_this_method": true, "net_moment_μB_per_formula_unit": 0.0, "formation_energy_with_spin_orbit_eV_per_atom": -0.538, "band_gap_with_spin_orbit_eV": 0.0, "states_at_fermi_level_with_spin_orbit_per_eV_per_atom": 0.58, "dimensions_of_bonding": 3, "is_polar": false, "nearest_neighbours_Å": {"Mn–Pd": 2.74, "Pd–Pd": 2.76, "Hf–Pd": 2.79}, "neighbours": {"Hf": "12 Pd at 2.79 Å [cuboctahedron]", "Mn": "12 Pd (4 at 2.74, 4 at 2.79 and 4 at 2.80 Å) [cuboctahedron]", "Pd1": "4 Hf at 2.79 Å and 8 Pd at 2.79 Å [cuboctahedron]", "Pd2": "4 Mn at 2.74 Å and 8 Pd (4 at 2.77 and 4 at 2.79 Å) [cuboctahedron]", "Pd3": "8 Pd (4 at 2.76 and 4 at 2.77 Å) and 4 Mn at 2.79 Å [cuboctahedron]", "Pd4": "8 Pd (2 at 2.76 and 6 at 2.79 Å), 2 Hf at 2.79 Å and 2 Mn at 2.80 Å [cuboctahedron]"}, "shortest_distances_of_other_pairs_Å": {"Mn–Mn": 3.79, "Hf–Hf": 3.94, "Hf–Mn": 3.96}, "lowest_mixture_of_other_formulas": [{"formula": "HfPd5", "space_group": "Cmmm", "share_of_atoms": 0.5, "formation_energy_eV_per_atom": -0.64, "structure_is_from": "the Materials Project"}, {"formula": "MnPd2", "space_group": "Pnma", "share_of_atoms": 0.5, "formation_energy_eV_per_atom": -0.454, "structure_is_from": "the Materials Project"}], "energy_above_that_mixture_meV_per_atom": 7}, "notes_on_the_results": {"notes": ["The relaxed crystal is itself among the listed phases, one from Alexandria."]}, "run_times": {"relaxation_and_ground_state": ["The learned potential PET-OMat, first guess at the structure, which DFT may not use (12 atoms): 6 s on 4 vCPUs (AMD EPYC).", "r²SCAN single point, 3 runs (12 atoms, spin-polarised): from 9 s (50 k-points) to 23 s (256 k-points, light settings) on 4 vCPUs (AMD EPYC), summing to 51 s.", "r²SCAN single point, 13 runs (spin-polarised): from 13 s (24 atoms, 128 k-points, light settings) to 54 s (24 atoms, 324 k-points) on 16 vCPUs (AMD EPYC), summing to 4.8 min.", "r²SCAN relaxation, 3 runs (spin-polarised): from 13 s (12 atoms, 196 k-points, 5 steps) to 54 s (24 atoms, 324 k-points, 4 steps) on 16 vCPUs (AMD EPYC), summing to 89 s.", "r²SCAN single point with band energies (24 atoms, 324 k-points, bands at 77 k-points, spin-polarised): 66 s on 16 vCPUs (AMD EPYC).", "r²SCAN single point with density of states (24 atoms, 98 k-points, 784-point k-mesh for the density of states, spin-polarised): 52 s on 16 vCPUs (AMD EPYC).", "r²SCAN+SOC single point with density of states (24 atoms, 98 k-points, 784-point k-mesh for the density of states): 2.9 min on 16 vCPUs (AMD EPYC).", "Together these used 3.0 vCPU-hours."]}}